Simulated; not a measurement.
{"formula": "Nb4Ru", "space_group": "C2/m", "property": "plasma frequency and Fermi velocity", "method": {"name": "r²SCAN", "program": "The DFT code and BoltzTraP2 26.3.1", "known_error": "In our tests on 28 metals, its plasma frequencies missed the measured ones by 13% in the median and were mostly too high, most of all in the magnets Fe and FeSn, at 1.7 and 2.6 times the measured."}, "notes": ["BoltzTraP2 interpolated the bands from 5287 irreducible k-points. The sums over the Fermi surface are at 300 K, without spin–orbit coupling. The plasma frequency is Drude's, unscreened. All electrons are taken to have one mean free path λ, which isn't calculated. Correlations that make electrons heavier are left out."], "structure": {"cell": {"a": 13.124, "b": 4.491, "c": 2.915, "beta": 98.06}, "sites": [["Nb", "4i", 0.199, 0, 0.8076], ["Nb", "4i", 0.4038, 0, 0.6024], ["Ru", "2a", 0, 0, 0]], "relaxed_in": "r²SCAN", "starting_structure": "a calculated one from the Alexandria database"}, "values": {"plasma_frequency_eV": 5.88, "rms_fermi_velocity_1e5_m_per_s": 5.63, "resistivity_times_mean_free_path_1e-16_ohm_m2": 8.71, "lowest_plasma_frequency_eV": 5.33, "highest_plasma_frequency_eV": 6.37, "resistivity_times_mean_free_path_along_best_axis_1e-16_ohm_m2": 7.32, "resistivity_times_mean_free_path_along_worst_axis_1e-16_ohm_m2": 10.5}, "ground_state": {"method": "r²SCAN", "program": "dft", "energy_above_hull_meV_per_atom": 59, "magnetic_order": "none"}, "notes_on_the_results": {"notes": ["The plasma frequency is 6.37 eV at 24° from c, 5.88 at 20° from [101] and 5.33 along b, with a root mean square of 5.88. On their own k-mesh, these sums have 0.71 states per eV and atom at the Fermi level.", "The resistivity times λ is 7.32 × 10⁻¹⁶ Ω m² at 11° from c, 8.88 at 11° from the normal to the bc plane and 10.5 along b, with a harmonic mean of 8.71."]}, "run_times": {"this_property": ["r²SCAN single point with band energies, 6 runs (5 atoms, 504 k-points): from 12 s (bands at 257 k-points) to 50 s (bands at 320 k-points) on 4 vCPUs, summing to 2.2 min.", "r²SCAN single point with band energies, 2 runs (5 atoms, 504 k-points): 11 s (bands at 1,762 k-points) and 14 s (bands at 1,859 k-points) on 16 vCPUs (AMD EPYC).", "r²SCAN single point with band energies (5 atoms, 504 k-points, bands at 1,763 k-points): 3 s on one H100 GPU.", "BoltzTraP2, band interpolation and Boltzmann transport, 3 runs (5 atoms): from 7 s (6 bands, 257 irreducible k-points) to 21 s (7 bands, 1,859 irreducible k-points) on 4 vCPUs (AMD EPYC), summing to 39 s.", "BoltzTraP2, band interpolation and Boltzmann transport (5 atoms, 7 bands, 5,287 irreducible k-points): 2.9 min on 32 vCPUs (AMD EPYC).", "Together these used 1.8 vCPU-hours and 3 s of an H100."]}}